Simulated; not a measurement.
{"fragment": "NH2NH", "formula": "H3N2", "covered_by": "hfac*, 2 in the cell, or 1.3 a nm²", "abbreviations": {"hfac": "hexafluoroacetylacetonate, C5HO2F6"}, "face": "Ru(0001)", "about": "Part of a network of reactions for the thermal atomic layer deposition of Ru on itself. The slab was cut from the crystal at rev-vdW-DF2's lattice (a = 2.711, c = 4.276 Å), and is 6.4 Å thick, with its lowest 50% of atoms held. In rev-vdW-DF2's tests of this slab with Cl, CO and an adatom, a finer k-mesh than the energies' moved an energy of adsorption by up to 0.01 eV (0.5%), a wider cell (where the site was the same) by 0.01 eV (0.6%), and more held layers by 0.07 eV (3.3%), where the percentages are of those energies' mean size.", "method": "Plane-wave PAW DFT in our DFT code. rev-vdW-DF2 made the structures and vibrations, from starts that learned potentials proposed, and r²SCAN+rVV10, optB88-vdW and RPBE are single points on those structures. optB88-vdW is close kin to rev-vdW-DF2, so their agreement shows little. RPBE has no dispersion, so it binds large fragments too weakly, to the slab and to each other. A star marks what is adsorbed. Energies are electronic, with no zero-point energy unless they say so. PET-MAD ran with D3 dispersion. The slab is Ru100, with its lowest 50 atoms held, in a cell of 1.59 nm² by 25 Å, with a dipole correction. Its k-mesh is 2×2 shifted for structures and 3×3 shifted for energies, which are extrapolated from a Gaussian smearing of 0.2 eV. Each energy had a search for lower electronic states. rev-vdW-DF2's also tested for a magnet, and the other methods have spin only where it found one. In a bond or a structure the slab's atoms are marked (s) and the layer's (l), and z is from the slab's highest atom under the layer alone. Atoms count as bonded within 1.22 times the sum of their covalent radii plus 0.1 Å, and hollows of different stacking aren't told apart. Wavenumbers are with the slab held still, so by the reduced mass the stretch of a bond to one of its atoms is too low, by up to about half where that atom is much the lighter. The layer is held still too, so the stretch of a heavy atom's bond to one of its light atoms can be several times too low. The layer's copies are spectators, and whatever the equation names is added to them. Every structure has that same count, which stay whole on the slab but are arranged anew, and its energy is taken against the layer alone, as its own search arranged it, which needn't be the lowest way. What is added can squeeze the spectators into the rest of a small cell, which can cost more than on a wide face at this coverage. Only a metal atom that is added, bare or in a complex, may bond to spectators, and not if one of its ligands is their like. Any other bond to one counts as another species, and so as another step. Whether such a layer would form, or last at a process's temperature, isn't tested here.", "the_layer_alone_in_rev-vdW-DF2": {"copies_by_their_bonds": {"C to 1 Ru (×2); C to 2 Ru; O to 2 Ru (×2)": 2}}, "known_errors": ["Against 9 binding energies of H, O and small molecules on Ru, Rh and Ir, derived from measurements, the mean absolute error was 0.33 eV (29% of the mean size) in rev-vdW-DF2, 0.49 (43%) in r²SCAN+rVV10, 0.33 (29%) in optB88-vdW and 0.29 (25%) in RPBE. In rev-vdW-DF2, all of them were too strong. RPBE's error is mostly that of NH₃ and two alkanes, which it binds too weakly or not at all. In rev-vdW-DF2, 7 differences between them of over 0.2 eV (0.61 on average) were 25% off, and 100% had the right sign. So rev-vdW-DF2 missed our pass mark (0.2 eV and 25%, with differences under 50% off and 85% right in sign). Trends between faces are barely tested. No measured case had a halogen, a precursor or a large ligand, or was on Mo or a compound.", "That check is of clean faces. Among spectators only two values were checked, water's binding among O on Ru and CO's barrier to burning among O on Rh (with 0.44 of a layer, against the measured 0.5), and the mean absolute error was 0.18 eV (20% of the mean size) in rev-vdW-DF2, 0.33 (37%) in r²SCAN+rVV10, 0.18 (21%) in optB88-vdW and 0.27 (30%) in RPBE. These are too few for a pass.", "A lower arrangement may exist. A fragment that is no step's reactant has seldom had such a start.", "Of 161 random states and tops on covered faces, a search twice as long from another seed found one lower by over 0.1 eV for 29 (18%), by 1.12 eV at most, and only a higher one for 25. It found one for 1 of the 2 that had none.", "In 14 random cases with no spin in the narrower cells, VASP's r²SCAN+rVV10 gave the saddles' heights over their two ends within 0.008 eV of this program's on average (1.0% of their mean size), and 0.04 eV at worst."], "search": "The learned potential PET-MAD relaxed 73 starts, and then 32 changes to the lowest. Another learned potential relaxed the lowest again. DFT relaxed 4 of the proposed structures.", "reaction": "2 NH3(g) → NH2NH* + 1.5 H2(g)", "its_energy_eV": {"covered": {"rev-vdW-DF2": -0.4, "r²SCAN+rVV10": -0.36, "optB88-vdW": -0.38, "RPBE": 0.76, "range": "1.16 eV, 244% of their mean size (0.04 eV without RPBE)", "signs": "differ, but only by RPBE's"}, "clean": {"rev-vdW-DF2": 0.04, "r²SCAN+rVV10": 0.05, "optB88-vdW": 0.08, "RPBE": 1.09}}, "rise_from_the_clean_face_eV": {"rev-vdW-DF2": -0.44, "r²SCAN+rVV10": -0.41, "optB88-vdW": -0.45, "RPBE": -0.33, "range": "0.12 eV, 29% of their mean size (0.04 eV without RPBE)", "signs": "agree"}, "in_rev-vdW-DF2": {"bonded": "N to 2 Ru; N to 1 Ru", "bonded_on_the_clean_face": "N to 2 Ru; N to 1 Ru", "bonds_to_the_slab_Å": {"N1–Ru(s)": [2.13, 2.13], "N3–Ru(s)": [2.15]}, "own_bonds_Å": {"N1–H2": 1.03, "N1–N3": 1.45, "N3–H4": 1.03, "N3–H5": 1.03}, "bader_charge_e": -0.18, "bader_charges_e": {"N1": -0.7, "H2": 0.38, "N3": -0.69, "H4": 0.42, "H5": 0.42}, "work_function_eV": {"the_layer_alone": 5.59, "with_it": 5.23}, "wavenumbers_cm-1": "222 227 348 420 497 647 728 910 1038 1172 1288 1572 3241 3331 3332", "to_the_nearest_spectators_Å": ["H4–O(l) 2.19", "H5–O(l) 2.21"], "structure_Å": "N1 0.00 0.00 1.59; H2 0.50 -0.28 2.44; N3 -1.22 0.72 1.90; H4 -1.91 0.15 2.40; H5 -1.04 1.62 2.38; Ru(s) 0.95 0.92 -0.08; Ru(s) -0.36 -1.32 -0.05; Ru(s) -1.74 1.00 -0.17; O(l) -3.92 -0.26 1.66; O(l) -1.80 3.56 1.65"}, "notes": ["Some of the clean face's values are from a cell of another width."], "run_times": ["a search for a fragment's layers with the learned potential PET-MAD (212 atoms): 6,185 s on 16 vCPUs (AMD EPYC).", "anneals by molecular dynamics, and relaxations with a learned potential, and not DFT (128 atoms): 89 s on one shared H100.", "relaxations with a learned potential, and not DFT, 2 runs (128 to 133 atoms): 2 s each on one shared H100.", "rev-vdW-DF2 relaxation of a slab in our DFT code, 8 runs (128 to 133 atoms): 179 to 399 s each on 16 vCPUs (AMD EPYC, Intel Xeon).", "a run of our DFT code that needed more memory, 2 runs (128 to 133 atoms): 363 to 1,048 s each on 16 vCPUs (AMD EPYC).", "rev-vdW-DF2 single point on a slab in our DFT code, with a search for lower electronic states, 2 runs (128 to 133 atoms): 447 to 519 s each on 32 vCPUs (AMD EPYC).", "a search for a fragment's poses with the learned potential PET-MAD (105 atoms): 155 s on 16 vCPUs (AMD EPYC).", "a search for a fragment's poses among spectators with the learned potential PET-MAD (133 atoms): 443 s on 16 vCPUs (AMD EPYC).", "rev-vdW-DF2 single point on a slab in our DFT code, with a search for lower electronic states, 2 runs (128 atoms): 69 to 893 s each on 16 vCPUs (AMD EPYC).", "r²SCAN+rVV10 single point on a slab in our DFT code, with a search for lower electronic states, 2 runs (128 to 133 atoms): 537 to 574 s each on 16 vCPUs (Intel Xeon).", "optB88-vdW single point on a slab in our DFT code, with a search for lower electronic states, 2 runs (128 to 133 atoms): 123 to 141 s each on 16 vCPUs (AMD EPYC).", "RPBE single point on a slab in our DFT code, with a search for lower electronic states, 2 runs (128 to 133 atoms): 119 s each on 16 vCPUs (AMD EPYC).", "rev-vdW-DF2 force constants of an adsorbate by finite differences in our DFT code (133 atoms): 1,871 s on 16 vCPUs (Intel Xeon)."]}